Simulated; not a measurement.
{"formula": "La3AgSnSe7", "space_group": "P6_3", "property": "shifts of the vibrations at Γ with pressure", "method": {"name": "harmonic modes at Γ, from force constants by displacements in r²SCAN+rVV10, in cells with 2% less and more volume, with the shape and atoms relaxed", "program": "The DFT code, with our own scripts for the modes and their slopes", "known_error": "In our tests on 14 insulators without moments, half of 62 measured slopes, all under 10 cm⁻¹ per GPa, were met within 0.4, and nine in ten within 1.1."}, "notes": ["A Grüneisen parameter is −d ln ν/d ln V, and a slope is that times the frequency over the bulk modulus, both at zero pressure and 0 K.", "Under 50 cm⁻¹ neither a Grüneisen parameter nor a slope counts as a value, since a small error in the forces can change them much.", "In our tests, two codes' Grüneisen parameters differed by up to 0.15 for lines above 170 cm⁻¹, and mostly by up to 0.4 for those from 90 to 150, and none under 90 was compared. For a line near 90 cm⁻¹ that pressure softens fast, they were −5.9 and −4.4.", "Polar modes are taken at their transverse frequencies.", "The values leave out spin–orbit coupling.", "The remaining notes are on the crystal's structure and ground state.", "r²SCAN+rVV10 puts Cu's and Ag's filled d levels too high, so such a compound's gap is typically 0.6 to 1.1 eV too narrow, and can close."], "values": {"highest_mode_slope_cm-1_per_GPa": 3.4, "highest_mode_gruneisen_parameter": 0.71, "least_gruneisen_parameter_of_modes_from_50_cm-1": 0.5, "modes": [{"frequency_cm-1": 31, "symmetry": "A", "allowed_in": "Raman and infrared", "gruneisen_parameter": null, "slope_cm-1_per_GPa": null, "kinetic_energy_and_motion": "Ag 81%"}, {"frequency_cm-1": 42, "symmetry": "A", "allowed_in": "Raman and infrared", "gruneisen_parameter": null, "slope_cm-1_per_GPa": null, "kinetic_energy_and_motion": "La 60%, Se 33%"}, {"frequency_cm-1": 59, "symmetry": "E2", "allowed_in": "Raman", "gruneisen_parameter": 0.9, "slope_cm-1_per_GPa": 1.0, "kinetic_energy_and_motion": "Se 44%, Sn 37%"}, {"frequency_cm-1": 61, "symmetry": "E1", "allowed_in": "Raman and infrared", "gruneisen_parameter": 0.6, "slope_cm-1_per_GPa": 0.6, "kinetic_energy_and_motion": "La 39%, Se 33%, Sn 21%"}, {"frequency_cm-1": 65, "symmetry": "B", "allowed_in": "neither Raman nor infrared", "gruneisen_parameter": 2.4, "slope_cm-1_per_GPa": 2.8, "kinetic_energy_and_motion": "Ag 97%"}, {"frequency_cm-1": 67, "symmetry": "E2", "allowed_in": "Raman", "gruneisen_parameter": 0.7, "slope_cm-1_per_GPa": 0.9, "kinetic_energy_and_motion": "La 48%, Se 31%, Ag 18%"}, {"frequency_cm-1": 68, "symmetry": "B", "allowed_in": "neither Raman nor infrared", "gruneisen_parameter": 1.4, "slope_cm-1_per_GPa": 1.7, "kinetic_energy_and_motion": "Se 35%, La 35%, Sn 28%"}, {"frequency_cm-1": 69, "symmetry": "E1", "allowed_in": "Raman and infrared", "gruneisen_parameter": 0.5, "slope_cm-1_per_GPa": 0.6, "kinetic_energy_and_motion": "Se 44%, La 29%, Sn 16%"}, {"frequency_cm-1": 73, "symmetry": "E2", "allowed_in": "Raman", "gruneisen_parameter": 0.6, "slope_cm-1_per_GPa": 0.8, "kinetic_energy_and_motion": "Se 44%, Ag 28%, La 21%"}, {"frequency_cm-1": 75, "symmetry": "B", "allowed_in": "neither Raman nor infrared", "gruneisen_parameter": 1.0, "slope_cm-1_per_GPa": 1.4, "kinetic_energy_and_motion": "La 74%, Se 24%"}, {"frequency_cm-1": 80, "symmetry": "E2", "allowed_in": "Raman", "gruneisen_parameter": 0.7, "slope_cm-1_per_GPa": 1.0, "kinetic_energy_and_motion": "La 69%, Se 22%"}, {"frequency_cm-1": 81, "symmetry": "E1", "allowed_in": "Raman and infrared", "gruneisen_parameter": 1.3, "slope_cm-1_per_GPa": 1.9, "kinetic_energy_and_motion": "La 35%, Se 32%, Ag 27%"}, {"frequency_cm-1": 82, "symmetry": "A", "allowed_in": "Raman and infrared", "gruneisen_parameter": 1.2, "slope_cm-1_per_GPa": 1.7, "kinetic_energy_and_motion": "Se 68%, Sn 20%"}, {"frequency_cm-1": 92, "symmetry": "E2", "allowed_in": "Raman", "gruneisen_parameter": 1.3, "slope_cm-1_per_GPa": 2.1, "kinetic_energy_and_motion": "Se 54%, La 42%"}, {"frequency_cm-1": 92, "symmetry": "E1", "allowed_in": "Raman and infrared", "gruneisen_parameter": 1.2, "slope_cm-1_per_GPa": 2.0, "kinetic_energy_and_motion": "Se 56%, La 38%"}, {"frequency_cm-1": 109, "symmetry": "E1", "allowed_in": "Raman and infrared", "gruneisen_parameter": 1.6, "slope_cm-1_per_GPa": 3.1, "kinetic_energy_and_motion": "Se 71%, La 24%"}, {"frequency_cm-1": 111, "symmetry": "B", "allowed_in": "neither Raman nor infrared", "gruneisen_parameter": 0.9, "slope_cm-1_per_GPa": 1.9, "kinetic_energy_and_motion": "La 55%, Se 31%"}, {"frequency_cm-1": 112, "symmetry": "A", "allowed_in": "Raman and infrared", "gruneisen_parameter": 2.4, "slope_cm-1_per_GPa": 4.8, "kinetic_energy_and_motion": "Se 48%, La 43%"}, {"frequency_cm-1": 113, "symmetry": "B", "allowed_in": "neither Raman nor infrared", "gruneisen_parameter": 1.4, "slope_cm-1_per_GPa": 2.9, "kinetic_energy_and_motion": "Se 71%, La 29%"}, {"frequency_cm-1": 116, "symmetry": "B", "allowed_in": "neither Raman nor infrared", "gruneisen_parameter": 1.0, "slope_cm-1_per_GPa": 2.2, "kinetic_energy_and_motion": "La 50%, Se 47%"}, {"frequency_cm-1": 117, "symmetry": "E2", "allowed_in": "Raman", "gruneisen_parameter": 1.9, "slope_cm-1_per_GPa": 4.0, "kinetic_energy_and_motion": "Se 81%, La 18%"}, {"frequency_cm-1": 121, "symmetry": "E1", "allowed_in": "Raman and infrared", "gruneisen_parameter": 2.4, "slope_cm-1_per_GPa": 5.2, "kinetic_energy_and_motion": "Se 76%, La 23%"}, {"frequency_cm-1": 123, "symmetry": "E2", "allowed_in": "Raman", "gruneisen_parameter": 2.2, "slope_cm-1_per_GPa": 4.8, "kinetic_energy_and_motion": "Se 73%, La 27%"}, {"frequency_cm-1": 124, "symmetry": "A", "allowed_in": "Raman and infrared", "gruneisen_parameter": 1.2, "slope_cm-1_per_GPa": 2.7, "kinetic_energy_and_motion": "Se 80%"}, {"frequency_cm-1": 128, "symmetry": "E2", "allowed_in": "Raman", "gruneisen_parameter": 1.7, "slope_cm-1_per_GPa": 4.0, "kinetic_energy_and_motion": "Se 67%, La 31%"}, {"frequency_cm-1": 129, "symmetry": "E1", "allowed_in": "Raman and infrared", "gruneisen_parameter": 2.0, "slope_cm-1_per_GPa": 4.6, "kinetic_energy_and_motion": "Se 67%, La 31%"}, {"frequency_cm-1": 133, "symmetry": "B", "allowed_in": "neither Raman nor infrared", "gruneisen_parameter": 2.0, "slope_cm-1_per_GPa": 4.9, "kinetic_energy_and_motion": "Se 83%, La 16%"}, {"frequency_cm-1": 136, "symmetry": "A", "allowed_in": "Raman and infrared", "gruneisen_parameter": 1.1, "slope_cm-1_per_GPa": 2.8, "kinetic_energy_and_motion": "La 48%, Se 48%"}, {"frequency_cm-1": 139, "symmetry": "A", "allowed_in": "Raman and infrared", "gruneisen_parameter": 2.2, "slope_cm-1_per_GPa": 5.5, "kinetic_energy_and_motion": "Se 71%, La 28%"}, {"frequency_cm-1": 143, "symmetry": "E2", "allowed_in": "Raman", "gruneisen_parameter": 1.6, "slope_cm-1_per_GPa": 4.2, "kinetic_energy_and_motion": "Se 86%"}, {"frequency_cm-1": 143, "symmetry": "B", "allowed_in": "neither Raman nor infrared", "gruneisen_parameter": 1.7, "slope_cm-1_per_GPa": 4.3, "kinetic_energy_and_motion": "Se 75%, La 22%"}, {"frequency_cm-1": 145, "symmetry": "E1", "allowed_in": "Raman and infrared", "gruneisen_parameter": 2.1, "slope_cm-1_per_GPa": 5.5, "kinetic_energy_and_motion": "Se 65%, La 33%"}, {"frequency_cm-1": 150, "symmetry": "A", "allowed_in": "Raman and infrared", "gruneisen_parameter": 1.6, "slope_cm-1_per_GPa": 4.2, "kinetic_energy_and_motion": "Se 52%, La 45%"}, {"frequency_cm-1": 160, "symmetry": "B", "allowed_in": "neither Raman nor infrared", "gruneisen_parameter": 1.6, "slope_cm-1_per_GPa": 4.6, "kinetic_energy_and_motion": "Se 82%"}, {"frequency_cm-1": 161, "symmetry": "E2", "allowed_in": "Raman", "gruneisen_parameter": 1.7, "slope_cm-1_per_GPa": 4.8, "kinetic_energy_and_motion": "Se 79%, La 18%"}, {"frequency_cm-1": 166, "symmetry": "B", "allowed_in": "neither Raman nor infrared", "gruneisen_parameter": 0.7, "slope_cm-1_per_GPa": 2.1, "kinetic_energy_and_motion": "Se 95%; stretches Ag–Se"}, {"frequency_cm-1": 168, "symmetry": "E1", "allowed_in": "Raman and infrared", "gruneisen_parameter": 1.3, "slope_cm-1_per_GPa": 4.0, "kinetic_energy_and_motion": "Se 88%"}, {"frequency_cm-1": 173, "symmetry": "A", "allowed_in": "Raman and infrared", "gruneisen_parameter": 0.53, "slope_cm-1_per_GPa": 1.6, "kinetic_energy_and_motion": "Se 90%"}, {"frequency_cm-1": 196, "symmetry": "E2", "allowed_in": "Raman", "gruneisen_parameter": 0.71, "slope_cm-1_per_GPa": 2.5, "kinetic_energy_and_motion": "Se 63%, Ag 35%; stretches Ag–Se"}, {"frequency_cm-1": 197, "symmetry": "E1", "allowed_in": "Raman and infrared", "gruneisen_parameter": 0.73, "slope_cm-1_per_GPa": 2.6, "kinetic_energy_and_motion": "Se 61%, Ag 37%; stretches Ag–Se"}, {"frequency_cm-1": 197, "symmetry": "A", "allowed_in": "Raman and infrared", "gruneisen_parameter": 0.5, "slope_cm-1_per_GPa": 1.8, "kinetic_energy_and_motion": "Se 99%; stretches Sn–Se"}, {"frequency_cm-1": 198, "symmetry": "B", "allowed_in": "neither Raman nor infrared", "gruneisen_parameter": 0.51, "slope_cm-1_per_GPa": 1.8, "kinetic_energy_and_motion": "Se 97%; stretches Sn–Se"}, {"frequency_cm-1": 229, "symmetry": "E1", "allowed_in": "Raman and infrared", "gruneisen_parameter": 0.54, "slope_cm-1_per_GPa": 2.2, "kinetic_energy_and_motion": "Se 60%, Sn 40%; stretches Sn–Se"}, {"frequency_cm-1": 237, "symmetry": "E2", "allowed_in": "Raman", "gruneisen_parameter": 0.5, "slope_cm-1_per_GPa": 2.1, "kinetic_energy_and_motion": "Se 57%, Sn 40%; stretches Sn–Se"}, {"frequency_cm-1": 264, "symmetry": "A", "allowed_in": "Raman and infrared", "gruneisen_parameter": 0.74, "slope_cm-1_per_GPa": 3.5, "kinetic_energy_and_motion": "Se 59%, Sn 41%; stretches Sn–Se"}, {"frequency_cm-1": 265, "symmetry": "B", "allowed_in": "neither Raman nor infrared", "gruneisen_parameter": 0.71, "slope_cm-1_per_GPa": 3.4, "kinetic_energy_and_motion": "Se 57%, Sn 43%; stretches Sn–Se"}], "bulk_modulus_GPa": 56, "percent_change_of_axes_for_1_percent_of_volume": {"a": 0.33, "c": 0.33}}, "structure": {"cell": {"a": 10.839, "c": 6.26}, "sites": [["Ag", "2a", 0, 0, 0], ["La", "6c", 0.1347, 0.3576, 0.4409], ["Sn", "2b", "1/3", "2/3", 0.8586], ["Se", "2b", "1/3", "2/3", 0.2558], ["Se", "6c", 0.0886, 0.5734, 0.6914], ["Se", "6c", 0.1037, 0.2691, 0.9628]], "relaxed_in": "r²SCAN+rVV10", "starting_structure": "a calculated one from the Materials Project"}, "ground_state": {"method": "r²SCAN+rVV10", "program": "dft", "energy_above_hull_meV_per_atom": 0, "magnetic_order": "none"}, "notes_on_the_results": {"notes": ["A separate calculation of its harmonic spectrum, by frozen waves, found no imaginary mode at its own wavevectors."]}, "run_times": {"this_property": ["r²SCAN+rVV10 relaxation in a fixed cell, 7 runs (24 atoms, 96 k-points): from 52 s (3 steps) to 1.9 min (5 steps) on 16 vCPUs (AMD EPYC), summing to 9.1 min.", "r²SCAN+rVV10 finite-difference Γ-point phonons with their ground state, 3 runs (24 atoms, 45 k-points): 5.0 to 17 min each on 16 vCPUs, summing to 34 min.", "Together these used 11 vCPU-hours."]}}